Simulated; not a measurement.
{"material": "amorphous Hf₅₁Al₂₆Ti₂₃ oxide", "nominal_atomic_percent": {"Al": 9.06, "Hf": 17.77, "O": 65.16, "Ti": 8.01}, "how_its_cells_were_made": "The learned potential PET-MAD-S 1.6 cooled 6 melts of about 100 atoms (starting temperature 4000 to 4400 K) at 88 to 97 K/ps, with its pressure corrected to DFT's, to 45% of their starting temperature, and then to 300 K in a few ps. VASP, in r²SCAN+rVV10 without spin, then relaxed each glass's atoms and volume at 0 K. Springs kept the hot anions from pairing. So fast a quench leaves more disorder than a real glass has, and the composition may really crystallise or unmix.", "cell": "Number 6 of 6. One cell's values scatter about the glass's.", "atoms_in_the_cell": {"Al": 8, "Hf": 18, "O": 64, "Ti": 8}, "structure": {"method": "A learned potential's quench, last relaxed in r²SCAN+rVV10 by our DFT code.", "cubic_cell_side_angstrom": 10.529, "positions_angstrom": {"Al": [[4.1, 8.81, 3.93], [7.31, 4.04, 5.1], [9.34, 9.03, 2.74], [3.05, 1.2, 3.61], [1.14, 3.44, 3.42], [8.8, 3.36, 7.96], [7.07, 9.17, 4.55], [8.02, 1.13, 10.27]], "Hf": [[5.24, 2.93, 1.14], [2.49, 9.37, 6.34], [5.57, 2.65, 8.69], [5.04, 5.3, 7.11], [10.07, 0.58, 7.87], [5.15, 1.3, 5.91], [4.37, 4.05, 4.21], [0.6, 1.22, 0.85], [7.47, 5.47, 9.89], [6.69, 6.48, 3.32], [0.17, 6.14, 1.67], [0.17, 6.12, 8.0], [1.55, 3.39, 6.72], [1.84, 6.24, 4.92], [8.53, 3.65, 1.91], [3.08, 0.72, 8.93], [9.59, 8.46, 5.81], [0.12, 0.69, 4.19]], "O": [[9.08, 6.87, 6.98], [0.97, 7.87, 6.47], [6.68, 6.24, 7.93], [7.88, 10.06, 3.14], [3.38, 4.87, 5.89], [9.04, 2.1, 3.64], [4.24, 9.99, 5.51], [5.41, 6.77, 10.35], [2.41, 4.61, 3.66], [3.55, 2.2, 5.07], [10.45, 9.12, 4.13], [3.96, 6.92, 7.6], [5.72, 8.15, 4.1], [6.72, 4.35, 0.9], [4.94, 5.49, 2.78], [10.48, 10.5, 9.87], [9.23, 2.11, 0.64], [7.87, 4.78, 3.54], [3.87, 4.47, 0.65], [3.71, 7.83, 2.35], [9.87, 8.06, 1.35], [7.5, 8.78, 6.24], [10.3, 0.04, 2.24], [9.36, 4.92, 8.79], [3.75, 10.25, 2.88], [4.05, 2.21, 10.13], [5.15, 9.62, 0.48], [1.56, 0.34, 7.55], [6.22, 2.73, 4.47], [4.91, 0.89, 7.88], [10.5, 4.12, 2.35], [10.5, 2.62, 7.68], [6.39, 1.74, 10.34], [2.84, 2.58, 8.05], [0.8, 2.67, 4.98], [8.13, 7.49, 9.73], [3.21, 7.88, 10.46], [3.4, 9.36, 8.23], [1.74, 4.83, 8.52], [0.71, 5.19, 6.2], [8.0, 9.91, 0.13], [6.13, 8.74, 8.76], [1.97, 5.99, 0.99], [5.98, 5.3, 5.18], [4.15, 2.5, 2.74], [4.59, 4.42, 8.83], [0.5, 6.55, 3.56], [9.23, 9.18, 8.1], [6.94, 2.18, 2.12], [8.42, 1.54, 8.56], [0.34, 7.47, 9.49], [1.49, 2.76, 10.44], [1.94, 0.15, 4.78], [2.99, 7.87, 4.93], [8.37, 3.6, 6.31], [1.55, 1.82, 2.73], [8.32, 7.8, 4.07], [8.97, 5.37, 0.83], [5.5, 3.21, 6.74], [6.64, 0.32, 5.04], [7.01, 7.54, 1.67], [9.72, 0.09, 5.95], [2.41, 0.1, 0.31], [7.24, 3.78, 8.84]], "Ti": [[4.43, 7.93, 8.98], [2.76, 3.82, 9.7], [6.7, 8.56, 0.2], [3.79, 6.32, 1.11], [3.54, 9.33, 1.14], [7.57, 7.87, 7.81], [9.71, 8.71, 9.99], [7.43, 1.33, 3.6]]}}, "density": {"method": "The volume that VASP's r²SCAN+rVV10 gave after the learned potential's quench.", "known_error": "It was 4% from the measured density (root mean square) in 45 oxide glasses and dense films.", "g_per_cm3": 6.88}, "thermal_conductivity": {"method": "Calculated by the harmonic theory of Allen and Feldman, in r²SCAN+rVV10 without spin, by our plane-wave PAW DFT code. That relaxed the cell's atoms again at its volume, to 0.003 eV/Å, and found its force constants by perturbation theory, at 500 eV and Γ. They were interpolated to 4×4×4 wavevectors, with the long-ranged forces of the Born charges. A mode's diffusivity sums its couplings to the others by the heat flux, and we gave that sum's delta function a Gaussian's standard deviation of 1.3 meV, which is four spacings of the lower half of the modes. The modes have Bose–Einstein statistics, and the structure is frozen at every temperature. Anharmonicity, the long free paths of sound waves, any electrons' heat and a film's interfaces are left out.", "known_error": "It usually reads low, and it failed its check on films. For about 55 bulk oxide glasses at room temperature, it gave a median 0.8 of the measured value, and 0.65 to 1.1 for eight in ten. About a quarter of those were measured as diffusivities, which we multiplied by our own heat capacities. For 19 oxide and nitride films the median was 0.8 too, but that range was 0.5 to 1.6, and it predicted the changes between one laboratory's films no better than assuming none. In–Zn and In–Ga–Zn oxides read 0.45 to 0.75, and no oxide of Hf or Zr could be checked. Other temperatures are nearly unchecked, and the cold values can be much lower still, as Si₃N₄'s was at 100 K.", "at_300_k_w_per_m_k": 0.842, "along_x_y_and_z_at_300_k_w_per_m_k": [0.811, 0.841, 0.875], "by_temperature_w_per_m_k": {"100 K": 0.368, "150 K": 0.535, "200 K": 0.668, "250 K": 0.768, "300 K": 0.842, "400 K": 0.938, "500 K": 0.992, "600 K": 1.03}}, "dielectric_response": {"method": "Perturbation theory in r²SCAN+rVV10 by our DFT code, on a shifted 2×2×2 mesh, with the ions' part from the harmonic modes at Γ. One soft mode can dominate that part in a cell.", "known_error": "These weren't themselves checked against measurements. In 356 oxide cells both constants were a median 2% above those of a method in VASP, whose static constant erred by about 25% against measured oxides. That one was 1.6 to 1.8 times too high for five of nine films with much La or Zr, and only 0.4 to 0.6 of the four highest measured constants, those of Nb₂O₅, SrTa₂O₆, LaLuO₃ and a bismuth borate.", "electronic_dielectric_constant": 4.25, "static_dielectric_constant": 18.0, "mean_born_charges_e": {"Al": 3.1, "Hf": 5.03, "O": -2.38, "Ti": 4.65}}, "run_times": ["r²SCAN+rVV10 relaxation, perturbation theory with a field and Allen–Feldman sums in our DFT code (98 atoms): 627 s on 16 vCPUs (AMD EPYC)."]}